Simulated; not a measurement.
{"formula": "MgHfCo2", "space_group": "P4/mmm", "property": "electric field gradients and quadrupole couplings", "method": {"name": "r²SCAN", "program": "dft", "known_error": "In our tests on 74 crystals, none a known magnet or with a U, 83 quadrupole couplings lay typically 10% from the measured ones, but small ones can be far off, and in four salts with nearly degenerate d orbitals Fe's Mössbauer splittings were mostly 1.6 to 3 times too large."}, "notes": ["The gradients are for atoms at rest. Vzz is the tensor's principal value of largest size. A coupling is the size of eQVzz/h, for the isotope's tabulated quadrupole moment Q (Stone, IAEA, INDC(NDS)-0833, 2021).", "Spin–orbit coupling is left out, which can move the gradients at and beside Hf. In our tests it moved some heavy elements' by next to nothing, and Bi's in Bi₂Se₃ by over half.", "The gradients are those of the magnetic state, whose order, uneven filling of the orbitals or slight distortion can give a site a gradient or an asymmetry that the structure's symmetry forbids. Where it makes a site's atoms differ, the largest is given. An NQR line leaves out the hyperfine field of that order, which would split it.", "The remaining notes are on the crystal's structure and ground state.", "r²SCAN puts the magnetic metals Cr, Fe and Co too low in energy beside many of their compounds, so one that has been made can seem unstable, most of all where that element is among its competing phases.", "r²SCAN can give a metal moments that are too large, or that the real one lacks, and can choose the wrong order."], "caution": "Some of these results are doubtful; see the notes after them.", "structure": {"cell": {"a": 4.324, "c": 3.127}, "sites": [["Mg", "1a", 0, 0, 0], ["Hf", "1c", 0.5, 0.5, 0], ["Co", "2e", 0, 0.5, 0.5]], "relaxed_in": "r²SCAN", "starting_structure": "a calculated one from the Alexandria database"}, "values": {"sites": {"Mg": {"Vzz_1e21_V_per_m2": -0.54, "asymmetry": 0.42, "isotope": "25Mg", "quadrupole_coupling_size_MHz": 2.58, "highest_NQR_line_MHz": 0.751}, "Hf": {"Vzz_1e21_V_per_m2": 9.32, "asymmetry": 0.78, "isotope": "177Hf", "quadrupole_coupling_size_MHz": 759, "highest_NQR_line_MHz": 152}, "Co": {"Vzz_1e21_V_per_m2": -2.13, "asymmetry": 0.04, "Vzz_axis": "at right angles to c", "isotope": "59Co", "quadrupole_coupling_size_MHz": 21.6, "highest_NQR_line_MHz": 4.64}}}, "ground_state": {"method": "r²SCAN", "program": "dft", "energy_above_hull_meV_per_atom": 118, "magnetic_order": "antiferromagnetic"}, "notes_on_the_results": {"notes": ["Among the atoms of Co, Vzz lies along 2 different directions.", "By Löwdin's projections, Co's d orbitals hold 7.98 electrons, and dxy + dx²−y² − (dxz + dyz)/2 − dz² is −0.08, with z along the axis of Vzz. These counts move charge from anions to cations, so they compare only between sites with like neighbours, and to about 0.03 electron. A positive imbalance makes Vzz more positive, but uneven p orbitals, which aren't counted, often outweigh it.", "At Mg and Hf, a coarser mesh of k-points may change the gradient by up to a quarter, or by 0.04 × 10²¹ V/m² where it is small.", "The remaining notes are on the crystal's structure and ground state.", "Another structure of this formula, one built by analogy with a form of MgHfRh₂, in space group Fm-3m, lies 40 meV per atom below the crystal.", "In its magnetic order, a distortion strains the crystal by up to 1.1%, which is averaged out in the structure that is given."]}, "run_times": {"this_property": ["r²SCAN single point with electric field gradients, 2 runs (8 atoms, spin-polarised): 89 s (1,620 k-points) and 5.1 min (3,400 k-points) on 16 vCPUs (Intel Xeon).", "r²SCAN single point (8 atoms, 784 k-points, spin-polarised): 77 s on 16 vCPUs (Intel Xeon).", "Together these used 2.1 vCPU-hours."]}}